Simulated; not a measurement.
{"formula": "BiVO4", "space_group": "I4_1/a", "property": "point defect", "of": {"defect": "N on O's site"}, "method": {"name": "r²SCAN supercell at one k-point, searched from several starting structures in PBEsol, relaxed in VASP, given its energies by single points in our DFT code, corrected for its size, and set against HSE06's band edges", "program": "VASP 6.6.1 for the supercells' structures, with our DFT code for their energies, our DFT code for the band edges and the permittivity, and pydefect 0.10.1 for the correction", "known_error": "Twenty-four acceptors' levels were 0.26 eV from measured ones on average, and mostly too deep; formation energies were 0.5 eV off for Schottky and Frenkel pairs, nearly all in halides, and a like calculation of neutral oxygen vacancies was 0.8 eV off. All those tests but the oxygen vacancies' had VASP's energies for the supercells, and not our DFT code's. The cells weren't relaxed again in our DFT code, which would usually change the energies only slightly. A capture's relaxation and emission peak are more sensitive to that."}, "notes": ["Its structure at a charge of +1 isn't described here, and may differ by bonds that are broken or made. Only the nearest neighbours are listed, so longer bonds may be left out. In such a compound of Bi and V, HSE06's gap may be too wide as well as too narrow, and the levels' depths err with it. The edges' error also passes into the formation energies of charged states, and of those with a shallow or localised carrier.", "The remaining notes are on the crystal's structure and ground state.", "With spin–orbit coupling a gap in r²SCAN is usually too narrow, so it needn't be nearer the real one than the gap without."], "caution": "Some of these results are doubtful; see the notes after them.", "structure": {"origin_choice": 2, "cell": {"a": 5.121, "c": 11.621}, "sites": [["Bi", "4a", 0, 0.25, 0.125], ["V", "4b", 0, 0.25, 0.625], ["O", "16f", 0.1391, 0.0011, 0.7037]], "relaxed_in": "r²SCAN", "starting_structure": "a calculated one from the Materials Project"}, "values": {"host_band_gap_eV": 3.29, "stable_charges": null, "transition_levels": [{"charges": "+3/+2", "above_valence_band_eV": null, "below_conduction_band_eV": null}, {"charges": "+2/+1", "above_valence_band_eV": null, "below_conduction_band_eV": null}, {"charges": "+1/-1", "above_valence_band_eV": null, "below_conduction_band_eV": null}], "formation_energy_with_fermi_level_at_valence_band_top_eV": {"+3": null, "+2": null, "+1": null, "0": 3.44, "-1": 4.49}, "formation_energy_with_fermi_level_in_mid_gap_eV": null, "growth_for_these_energies": {"favours_the_defect": "most", "chemical_potentials_from_elements_at_0_K_eV": {"N": -1.03, "O": -2.37}, "in_equilibrium_with": ["elemental Bi", "N₂ gas at 1000 K and 1 bar", "solid V₅O₉"]}, "unpaired_electrons": {"+3": null, "+2": null, "+1": 0, "-1": 0}, "capture_of_a_carrier": {"charge_before": 0, "captures": "electron", "zero_phonon_line_eV": 2.25, "relaxation_energy_eV": 0.94, "mean_phonon_energy_meV": 62, "huang_rhys_factor": null, "classical_barrier_to_nonradiative_capture_eV": null, "emission_peak_if_radiative_eV": 1.31, "emission_width_at_300_K_eV": 0.62}}, "ground_state": {"method": "r²SCAN", "program": "our DFT code", "energy_above_hull_meV_per_atom": 0, "magnetic_order": "none"}, "notes_on_the_results": {"notes": ["Charges from +3 to −1 were calculated, in a supercell of 60 atoms whose images lie 10.0 Å apart. There, at one mean-value k-point, away from Γ, VASP relaxed 16 defect structures with PBEsol, and then, with r²SCAN, the best at each charge that the defect held. A relaxation stops, often at its first step in the second functional, once it is predicted to gain under 4 meV more in the first or 8 meV in the second, and that gain is counted. One that runs out of steps may have up to 50 meV left. The size correction (after Kumagai and Oba) uses a static permittivity of 67 to 90 by axis. Of two sites it is on the one that is lowest at a charge of −1, by 0.01 eV in PBEsol. Its other charges were started only there, and on another site its levels may differ.", "Aligned by the mean electrostatic potential, HSE06's valence-band top lies 0.46 eV below r²SCAN's, and its conduction-band bottom 0.42 eV above r²SCAN's, whose gap is 2.41 eV with the supercell's settings. These values leave out spin–orbit coupling, which narrows the ground state's gap by 0.14 eV. Unless it is said below, a deep level stays put while those edges move, so its depth changes by that edge's shift.", "The formation energies and levels are from single points in our DFT code with r²SCAN, at the same k-point, on the structures that VASP relaxed: the perfect cell's and the defect's at charges of +3, +2, +1, 0 and −1, and also as the trapped hole distorts it. The elements' energies are our DFT code's too, as the chemical potentials are. The structures, the spins, the orbitals that decide which states count and the relaxation that follows a capture are VASP's. So are r²SCAN's own gap and band edges above, and the energy by which the perfect crystal traps a carrier, which therefore compares only roughly with the energies here.", "At a charge of −1, it has 1 V at 1.73 Å, where O had 1 V at 1.72 Å. At a charge of +2, with one unpaired electron and 70% of the atoms' spin on one N and one O, it has 1 O at 1.32 Å and 1 V at 1.92 Å, where O had 1 V at 1.72 Å, and one O atom has moved 1.4 Å towards the defect's site. At a charge of +3, it has 2 O at 1.38 to 1.44 Å, where O had 1 V at 1.72 Å, and lies 1.1 Å off the site, and 2 O atoms have moved 0.7 to 0.8 Å towards the defect's site.", "At a charge of 0 the defect can capture an electron from the conduction-band bottom, which frees 2.25 eV. The atoms then move, by 3.0 amu^½ Å in mass-weighted distance, and give 0.94 eV to phonons, so the emission peaks at 1.31 eV. Of that relaxation, 0.31 eV is the correction for the cell's size, mostly for the ions' polarisation beyond it. The motion and its forces are only those within the cell. By the forces that set off that motion, the phonons' mean energy is 62 meV. That makes the band 0.57 eV wide at half its height in the cold, and 0.62 eV at 300 K. The classical barrier to capture and the Huang–Rhys factor are too sensitive to the small forces that were left on the initial structure to be given. Any error in HSE06's gap passes into these energies. This capture is at the level (0/−1), 1.04 eV above the valence-band top and 2.25 eV below the conduction-band bottom. That isn't among the levels above, since the state at a charge of 0 misses being stable by 0.38 eV where it comes nearest. In that state, with one unpaired electron and 59% of the atoms' spin on one N, it has 1 V at 1.83 Å, where O had 1 V at 1.72 Å. Stiff modes rule the phonons' mean energy, so a Huang–Rhys factor made from it would be a lower bound. The electron is taken from its band's edge, though by this method it first traps itself in this crystal, by 0.42 eV, which would lower the zero-phonon line by as much. In our tests in GaN, this method's emission peaks were 0.15 to 0.9 eV too low.", "The closed shell at a charge of +1 came out unstable beside a stable open one, from whose structure it wasn't started. So a lower form or spin of it may have been missed, and its energy and levels aren't settled. That charge may be the lowest in mid-gap, so the energy there isn't settled.", "These numbers aren't settled, and are only for information. With the Fermi level at the valence-band top, the formation energy came out at 1.79 eV at a charge of +1.", "N₂ and O₂ are taken as no richer than at 1000 K and 1 bar, and all else is at 0 K. With the Fermi level near enough to the valence-band top its energy is below zero, so it would form until it had pushed the Fermi level back.", "With two or more holes, this defect may have a lower structure than the search found, since the atoms around it can then bond or move in more ways than were tried. So the values that this is likeliest to change aren't given, and the others are for the structures that were found.", "The remaining notes are on the crystal's structure and ground state.", "The crystal's relaxation began in space group C2/c with 12 atoms in the primitive cell, and ended within 0.03 Å of the higher symmetry of space group I4_1/a.", "Without spin–orbit coupling, a wide gap in r²SCAN of an oxide of Bi is typically within about 10% of the measured edge of absorption."]}, "run_times": {"this_property": ["Our DFT code, r²SCAN single point, 9 runs: from 6 s (12 atoms, 75 k-points) to 42 s (60 atoms, 1 k-point, spin-polarised) on 4 vCPUs, summing to 3.4 min.", "Our DFT code, r²SCAN single point with band energies (12 atoms, 75 k-points, bands at 125 k-points): 9 s on 16 vCPUs (AMD EPYC).", "Our DFT code, r²SCAN single point with band energies, 2 runs (12 atoms, 128 k-points): 12 s (bands at 4 k-points) and 13 s (bands at 15 k-points) on 4 vCPUs.", "Our DFT code, HSE06 single point with band energies (12 atoms, 75 k-points, bands at 7 k-points): 92 s on 16 vCPUs (AMD EPYC).", "Our DFT code, r²SCAN DFPT Γ-point phonons, permittivity and Born charges with their ground state (12 atoms, 96 k-points, further k-points of its own for the field's response): 28 s on 16 vCPUs (AMD EPYC).", "Our DFT code, r²SCAN DFPT Γ-point phonons with their ground state (12 atoms, 384 k-points): 54 s on 16 vCPUs (AMD EPYC).", "pydefect, finite-size charge corrections, 27 runs: 2 to 4 s each on 4 vCPUs, summing to 71 s.", "Its runs, timed or not, include those on the perfect crystal, and any on an element, but not those behind its hull of competing phases."]}}